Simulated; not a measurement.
{"formula": "V7Te12", "space_group": "C2/m", "property": "magnetic moments under pressure", "method": {"name": "r²SCAN+rVV10, from cells of slightly less and more volume with the shape and atoms relaxed, at 0 K", "program": "dft", "known_error": "In our tests of r²SCAN on three strongly magnetic metals, the net moment's fall with pressure was within 12% of the measured one in two of them, but three times too small in YFe₂, and in 29 crystals whose d ln m/d ln V was 1 or more, another meta-GGA found no magnetic order in half, and typically differed by a factor of two in the rest."}, "notes": ["Its molecules, chains or layers are only weakly bound to one another, so the modulus, and any slope per GPa, is rough.", "The values leave out spin–orbit coupling.", "The remaining notes are on the crystal's structure and ground state.", "r²SCAN+rVV10 can give a metal moments that are too large, or that the real one lacks, and can choose the wrong order.", "r²SCAN's large moments on V made several metals' volumes over 5% too large in our tests."], "values": {"log_moment_slope_with_log_volume": 0.83, "hydrostatic_bulk_modulus_GPa": 40.1}, "structure": {"cell": {"a": 6.421, "b": 11.189, "c": 13.471, "beta": 99.21}, "sites": [["V", "2a", 0, 0, 0], ["V", "4i", 0.0785, 0, 0.2471], ["V", "8j", 0.0811, 0.3373, 0.249], ["Te", "4i", 0.2063, 0, 0.6233], ["Te", "4i", 0.2985, 0, 0.8798], ["Te", "8j", 0.2035, 0.1695, 0.1227], ["Te", "8j", 0.2139, 0.3338, 0.6251]], "relaxed_in": "r²SCAN+rVV10", "starting_structure": "a guess, made by putting other elements into a known structure and scaling its cell"}, "ground_state": {"method": "r²SCAN+rVV10", "program": "dft", "energy_above_hull_meV_per_atom": 135, "magnetic_order": "antiferromagnetic"}, "notes_on_the_results": {"notes": ["With 2% less and more volume (steps of 0.02 in ln V), and the shape and atoms relaxed, in the same magnetic order, the pressure changes by +0.86 and −0.74 GPa, which is a bulk modulus of 40.1 GPa. Each 1% of volume changes a by 0.24%, b by 0.25% and c by 0.50%, and the angles too.", "The integral of the spin density's size, which is 0.81 μB per atom, changes by −1.75% when squeezed and by +1.59% when stretched, so d ln m/d ln V is 0.83."]}, "run_times": {"this_property": ["r²SCAN+rVV10 relaxation in a fixed cell, 9 runs (38 atoms, 108 k-points, spin-polarised): from 3.5 min (3 steps) to 7.5 min (5 steps) on 16 vCPUs (Intel Xeon), summing to 44 min."]}}